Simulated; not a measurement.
{"formula": "YNi2Sn2", "space_group": "C2/m", "property": "relaxed structure and formation energy", "method": {"name": "r²SCAN", "program": "dft", "known_error": "On alloys and other crystals with few anions or none in our tests, it missed measured formation enthalpies by 0.05 eV per atom and volumes by 1.5% on average. Its competing phases and elements may have used any of our builds. Put on one zero, their energies agreed within 0.13 meV per atom in nine of ten, but about one magnetic run in fifty ended in another state."}, "notes": ["A learned potential took the relaxation's first steps, and DFT finished it. No distortion of lower symmetry was looked for, except any that an order of spins or orbitals brings, so the crystal may be unstable against one.", "The values with spin–orbit coupling rest on a further run, with no atom moved. All the others leave it out.", "The hull is built from a list of measured and predicted phases of these elements, in the same method. Most of those were relaxed by a learned potential and then loosely by DFT, which in a few left the potential's cell as it was.", "In our tests the cohesive energies of 22 transition metals missed by 0.4 eV per atom on average, and a compound carries its elements' errors in proportion.", "The states at the Fermi level are averaged over about 0.1 eV.", "The formation energy is relative to hcp Y (ferromagnetic in r²SCAN, unlike the real metal; the moments lower that metal by about 40 meV per Y atom), ferromagnetic fcc Ni and grey Sn.", "r²SCAN puts grey tin, the reference for Sn, about 0.1 eV per atom too far below white tin, the metal (against the real difference in Mehl et al., arXiv:2010.07168). So a metal's formation energy can be about 0.1 eV too high for each Sn atom, as our fit to measured intermetallics also finds, with a wide scatter. That changes its energy above the hull only where elemental Sn is a competing phase."], "structure": {"cell": {"a": 10.352, "b": 4.139, "c": 4.76, "beta": 107.93}, "sites": [["Y", "2a", 0, 0, 0], ["Ni", "4i", 0.2635, 0, 0.8599], ["Sn", "4i", 0.352, 0, 0.4172]], "relaxed_in": "r²SCAN", "before_relaxation": {"source": "a calculated one from the Alexandria database", "space_group": "C2/m", "cell": {"a": 10.434, "b": 4.134, "c": 4.842, "beta": 107.86}, "sites": [["Y", "2a", 0, 0, 0], ["Ni", "4i", 0.2673, 0, 0.8635], ["Sn", "4i", 0.3523, 0, 0.4191]]}}, "values": {"formation_energy_eV_per_atom": -0.474, "energy_above_hull_meV_per_atom": 43, "cohesive_energy_eV_per_atom": 4.46, "band_gap_eV": 0.0, "states_at_fermi_level_per_eV_per_atom": 0.64, "unenhanced_sommerfeld_coefficient_mJ_per_K2_per_mol_of_atoms": 1.52, "density_g_per_cm3": 7.59, "volume_Å3_per_atom": 19.41, "magnetic_order": "none", "formation_energy_with_spin_orbit_eV_per_atom": -0.473, "band_gap_with_spin_orbit_eV": 0.0, "states_at_fermi_level_with_spin_orbit_per_eV_per_atom": 0.65, "dimensions_of_bonding": 3, "is_polar": false, "nearest_neighbours_Å": {"Ni–Ni": 2.52, "Ni–Sn": 2.53, "Y–Ni": 3.0}, "neighbours": {"Y": "6 Ni (2 at 3.00 and 4 at 3.12 Å) and 10 Sn (4 at 3.42, 4 at 3.53 and 2 at 3.57 Å)", "Ni": "2 Ni at 2.52 Å, 4 Sn (1 at 2.53, 1 at 2.54 and 2 at 2.55 Å) and 3 Y (1 at 3.00 and 2 at 3.12 Å)", "Sn": "4 Ni (1 at 2.53, 1 at 2.54 and 2 at 2.55 Å), 3 Sn (1 at 2.92 and 2 at 3.22 Å) and 5 Y (2 at 3.42, 2 at 3.53 and 1 at 3.57 Å)"}, "lowest_mixture_of_other_formulas": [{"formula": "YNiSn", "space_group": "Pnma", "share_of_atoms": 0.5, "formation_energy_eV_per_atom": -0.708, "structure_is_from": "the Materials Project"}, {"formula": "Ni6Sn5", "space_group": "C2/c", "share_of_atoms": 0.367, "formation_energy_eV_per_atom": -0.226, "structure_is_from": "our own calculations"}, {"formula": "YNiSn2", "space_group": "Pnma", "share_of_atoms": 0.133, "formation_energy_eV_per_atom": -0.6, "structure_is_from": "the Materials Project"}], "energy_above_that_mixture_meV_per_atom": 43}, "notes_on_the_results": {"notes": ["Another structure of this formula, one built by analogy in space group P4/nmm, lies 29 meV per atom below the crystal. That structure has a formation energy of −0.503 eV per atom and 19.1 Å³ per atom, and is listed with 10 atoms in its primitive cell. On its own mesh of k-points, that structure's gap is zero in r²SCAN.", "No lower state came from starting with parallel or opposed spins."]}, "run_times": {"relaxation_and_ground_state": ["The learned potential PET-OMat, first guess at the structure, which DFT may not use (5 atoms): 13 s on 4 vCPUs (AMD EPYC).", "r²SCAN single point, 9 runs (5 atoms): from 7 s (360 k-points, light settings) to 26 s (360 k-points, spin-polarised, light settings) on 4 vCPUs (Intel Xeon), summing to 2.3 min.", "r²SCAN single point, 4 runs (10 atoms, 180 k-points, spin-polarised, light settings): 5 to 12 s each on 16 vCPUs, summing to 36 s.", "r²SCAN relaxation, 2 runs (5 atoms): 9 s (864 k-points, 4 steps) and 15 s (420 k-points, 7 steps) on 16 vCPUs (Intel Xeon).", "r²SCAN single point with band energies (5 atoms, 480 k-points, bands at 660 k-points): 11 s on 16 vCPUs (Intel Xeon).", "r²SCAN single point with density of states (5 atoms, 243 k-points, 1,944-point k-mesh for the density of states): 6 s on 16 vCPUs (Intel Xeon).", "r²SCAN+SOC single point with density of states (5 atoms, 243 k-points, 1,944-point k-mesh for the density of states): 23 s on 16 vCPUs (Intel Xeon).", "Together these used 37 vCPU-minutes."]}}